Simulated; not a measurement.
{"formula": "AgZn2AlSe4", "space_group": "I-42m", "property": "point defect", "of": {"defect": "Mg on Al's site"}, "method": {"name": "HSE06 supercell at one k-point, with the atoms held where r²SCAN left them after a search in PBEsol, and corrected for its size", "program": "VASP 6.6.1, with our DFT code for the band gap and the permittivities, and pydefect 0.10.1 for the correction"}, "notes": ["Charges from +1 to −1 were calculated, in a supercell of 48 atoms whose images lie 10.8 Å apart. There, at one mean-value k-point, away from Γ, VASP relaxed nine defect structures with PBEsol, and then, with r²SCAN, the best at each charge that the defect held. A relaxation stops, often at its first step in the second functional, once it is predicted to gain under 4 meV more in the first or 8 meV in the second, and that gain is counted. One that runs out of steps may have up to 50 meV left. The size correction (after Kumagai and Oba) uses a static permittivity of 9.0 to 9.3 by axis.", "This Mg has no valence electron left to give once the defect's charge is −1, so at +1 the further holes are on the host's atoms. Only the nearest neighbours are listed, so longer bonds may be left out.", "The remaining notes are on the crystal's structure and ground state.", "r²SCAN puts Cu's and Ag's filled d levels too high, so such a compound's gap is typically 0.6 to 1.1 eV too narrow, and can close."], "caution": "Some of these results are doubtful; see the notes after them.", "structure": {"cell": {"a": 5.813, "c": 11.202}, "sites": [["Ag", "2a", 0, 0, 0], ["Zn", "4d", 0, 0.5, 0.25], ["Al", "2b", 0, 0, 0.5], ["Se", "8i", 0.2328, 0.2328, 0.3714]], "relaxed_in": "r²SCAN", "starting_structure": "a calculated one, made by putting other elements into a structure from the Materials Project or the Crystallography Open Database and relaxing it with the learned potential PET-OMat"}, "values": {"host_band_gap_eV": 2.21, "stable_charges": [1, 0, -1], "transition_levels": [{"charges": "+1/0", "above_valence_band_eV": null, "below_conduction_band_eV": null}, {"charges": "0/-1", "above_valence_band_eV": null, "below_conduction_band_eV": null}]}, "ground_state": {"method": "r²SCAN", "program": "our DFT code", "energy_above_hull_meV_per_atom": 10, "magnetic_order": "none"}, "notes_on_the_results": {"notes": ["VASP then ran HSE06 on three of the defect's structures and on the perfect cell, with the atoms held. Those are the states that were stable in r²SCAN or might become so, and the hybrid hasn't tested any other charge. The valence-band top is the perfect cell's highest level, moved by r²SCAN's step from its k-point to the true top, and the gap of 2.2 eV is HSE06's by our DFT code.", "A carrier is widely spread in the hybrid. In so small a cell its exchange with itself and the size correction then make its level too deep, so that isn't settled. In our tests such acceptors came out 0.15 to 0.35 eV deeper than measured.", "As the Fermi level rises through the gap, the defect's charge goes from +1 to 0, then −1. (+1/0) isn't settled, and came out 0.02 eV above the valence-band top and 2.19 eV below the conduction-band bottom. (0/−1) isn't settled, and came out 0.29 eV above the valence-band top and 1.92 eV below the conduction-band bottom.", "Counting from the valence-band top, the study from r²SCAN's energies, in the same gap, has (0/−1) at 0.15 eV.", "At a charge of −1, it has 4 Se at 2.51 Å, where Al had 4 Se at 2.40 Å. At a charge of 0, with one unpaired electron and 45% of the atoms' spin on two Se and two Ag, it has 4 Se at 2.50 to 2.55 Å, where Al had 4 Se at 2.40 Å. At a charge of +1, it has 4 Se at 2.43 to 2.61 Å, where Al had 4 Se at 2.40 Å, and lies 0.5 Å off the site, and 2 Se atoms have moved 0.7 to 0.8 Å off their sites, and two Se have formed a bond of 2.48 Å.", "At a charge of 0 a carrier has a wide orbital, which in so small a cell gains up to 0.12 eV too much by exchange with itself, so it may be bound that much less."], "on_the_method": {"known_error": "Only two deep acceptors' levels were checked, which were 0.06 and 0.13 eV deeper than measured."}}, "run_times": {"this_property": ["Our DFT code, r²SCAN single point (8 atoms, 75 k-points): 8 s on 4 vCPUs (Intel Xeon Platinum 8488C).", "Our DFT code, HSE06 single point with band energies (8 atoms, 75 k-points, bands at 3 k-points): 44 s on 16 vCPUs (Intel Xeon).", "Our DFT code, r²SCAN single point with band energies (8 atoms, 5×5×5 k-mesh, bands at 4 k-points): 10 s on 4 vCPUs (Intel Xeon).", "Our DFT code, r²SCAN DFPT Γ-point phonons, permittivity and Born charges with their ground state (8 atoms, 75 k-points, 7×7×7 k-mesh for the density and further k-points of its own for the field's response): 45 s on 16 vCPUs (AMD EPYC).", "pydefect, finite-size charge corrections, 13 runs: 2 to 3 s each on 4 vCPUs (AMD EPYC), summing to 28 s.", "Its runs, timed or not, include those on the perfect crystal, and the semilocal search for the defect's structures."]}}